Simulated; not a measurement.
{"formula": "YS2", "space_group": "P2_1/c", "property": "band gap", "method": {"name": "HSE06, without phonons or spin–orbit coupling, but for the values that name the coupling", "program": "dft", "known_error": "In our tests on 150 semiconductors to which it gave 1 to 4 eV, HSE06 missed the measured gap by 0.3 eV on average, and was up to about 1 eV too narrow in ionic ones."}, "notes": ["Coordinates of k are in the reciprocal axes of the conventional cell."], "caution": "The crystal's structure or ground state is in some doubt; see the notes after the results.", "values": {"band_gap_eV": 1.12, "gap_type": "indirect", "valence_top_at": "zone-boundary point k = (0.5, 0.5, −0.5)", "conduction_bottom_at": "Γ", "least_direct_gap_eV": 1.99, "least_direct_gap_at": "Γ", "band_gap_with_spin_orbit_eV": 1.12}, "structure": {"cell": {"a": 7.896, "b": 3.908, "c": 7.86, "beta": 90.22}, "sites": [["Y", "4e", 0.2245, 0.2118, 0.371], ["S", "4e", 0.1312, 0.7377, 0.1259], ["S", "4e", 0.4964, 0.6602, 0.3894]], "relaxed_in": "r²SCAN", "starting_structure": "a calculated one from the Alexandria database"}, "ground_state": {"method": "r²SCAN", "program": "dft", "energy_above_hull_meV_per_atom": 17, "band_gap_eV": 0.69, "magnetic_order": "none"}, "notes_on_the_results": {"notes": ["Spin–orbit coupling doesn't change the gap in r²SCAN on this structure, and so is taken not to change HSE06's.", "The remaining notes are on the crystal's structure and ground state.", "Another structure of this formula, one from OQMD in space group C2/m, lies 14 meV per atom below the crystal."]}, "run_times": {"this_property": ["HSE06 single point with band energies (12 atoms, 72 k-points, bands at 2 k-points): 29 s on 16 vCPUs (AMD EPYC).", "r²SCAN+SOC single point with band energies (12 atoms, 72 k-points, with a search for the band edges over many further k-points): 16 s on 16 vCPUs (AMD EPYC).", "Together these used 12 vCPU-minutes.", "Of these, the runs added for a study of the band edges with spin–orbit coupling (methods run: r²SCAN+SOC) used 4.3 vCPU-minutes.", "A calculation may also rest on runs that weren't added for it."]}}